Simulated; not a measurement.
{"step": "SiH3CH3* → SiH2CH3* + H*", "face": "TiSi(210)", "about": "Part of a network of reactions for the thermal atomic layer deposition of TiSi on itself. The slab was cut from the crystal at rev-vdW-DF2's lattice (a = 6.520, b = 3.632, c = 4.994 Å), and is 8.2 Å thick, with its lowest 56% of atoms held and Si outermost. In rev-vdW-DF2 it had the lowest surface energy of 38 endings of 9 low-index faces that aren't polar, each in its smallest cell, at chemical potentials midway between those of the film's equilibria with its two neighbouring solids. In rev-vdW-DF2's tests of this slab with Cl, CO and an adatom, a finer k-mesh than the energies' moved an energy of adsorption by up to 0.005 eV (0.3%), a wider cell (where the site was the same) by 0.006 eV (0.4%), and more held layers by 0.03 eV (1.6%), where the percentages are of those energies' mean size.", "method": "Plane-wave PAW DFT in our DFT code. rev-vdW-DF2 made the structures and vibrations, from starts that learned potentials proposed, and r²SCAN+rVV10, optB88-vdW and RPBE are single points on those structures. optB88-vdW is close kin to rev-vdW-DF2, so their agreement shows little, and RPBE has no dispersion, so it binds large fragments too weakly. A star marks what is adsorbed. Each fragment is alone in its cell on a clean face, where a film that grows is crowded and rough. Energies are electronic, with no zero-point energy unless they say so. The slab is Ti32Si32, with its lowest 36 atoms held, in a cell of 0.97 nm² by 25 Å, with a dipole correction. Its k-mesh is 2×2 shifted for structures and 3×3 shifted for energies, which are extrapolated from a Gaussian smearing of 0.2 eV. Each energy had a search for lower electronic states. rev-vdW-DF2's also tested for a magnet, and the other methods have spin only where it found one. Wavenumbers are with the slab held still, so by the reduced mass the stretch of a bond to one of its atoms is too low, by up to about half where that atom is much the lighter. Reactants and products are each at their lowest found, and apart, from runs that aren't among those timed here. For a metal complex that any cycle doses, a whole silane, H2, O2, O3 and N2O, that is only among the forms in which it lands from the gas. Free molecules and solids were relaxed in rev-vdW-DF2 too, in cells and meshes of their own, and each method has one cutoff for them and the slab. Atoms count as bonded within 1.22 times the sum of their covalent radii plus 0.1 Å, and hollows of different stacking aren't told apart.", "search": "The learned potential PET-MAD began 18 scans and 40 guesses with the bonds half made, and refined the lowest, which it also tried at 24 other places. Another learned potential climbed from 32 copies of the lowest tops. DFT tried 4 of the lowest paths, and a lower one may exist. Moves between sites and conformers are taken to be faster than the step. One calculator jumped between all these structures, which is the likely cause of any warning on its trajectory's energy.", "known_errors": ["Against 15 barriers of small molecules on Ru, Rh, Ir and NiAl, derived from measurements (three are those of functionals that match molecular beams, one of them RPBE), the mean absolute error was 0.41 eV (46% of the mean size) in rev-vdW-DF2, 0.50 (55%) in r²SCAN+rVV10, 0.35 (39%) in optB88-vdW and 0.16 (18%) in RPBE. On average rev-vdW-DF2 put the 7 from the gas 0.56 eV (77%) too low, the 5 splittings on the surface 0.29 eV (31%) too low and the 3 recombinations 0.28 eV (22%) too high. In rev-vdW-DF2, 29 differences between them of over 0.2 eV (0.87 on average) were 58% off, and 86% had the right sign. So rev-vdW-DF2 missed our pass mark (0.2 eV and 25%, with differences under 50% off and 85% right in sign). RPBE met it. Trends between faces are barely tested. No measured case had a halogen, a precursor or a large ligand, or was on Mo or a silicide.", "A random 162 steps were searched again on PET-MAD alone, about three times as hard and from another seed. In rev-vdW-DF2 its top was over 0.1 eV lower (about 14% of a typical barrier) in 24, and that much higher in 11. Only 10 of the lower ones were converged saddles that lead to the products, and those were at most 0.5 eV lower.", "As a test of the program alone, VASP made r²SCAN+rVV10 single points on the same structures for 1099 steps of smaller fragments without spin. Its barriers differed from our DFT code's by a mean 0.004 eV (0.6% of their mean size), and by at most 0.03."], "outcome": "The top is a saddle that was converged on DFT's forces, with a negative curvature along its mode. DFT relaxations from its two sides gave the structures before and after it. Those could stop at 0.05 eV/Å, so either may be a shelf and no true minimum.", "top_above_the_reactants_eV": {"rev-vdW-DF2": 0.26, "r²SCAN+rVV10": 0.31, "optB88-vdW": 0.28, "RPBE": 0.3, "range": "0.05 eV, 17% of their mean size (0.05 eV without RPBE)"}, "top_above_the_free_molecule_eV": {"rev-vdW-DF2": -0.91, "r²SCAN+rVV10": -0.92, "optB88-vdW": -0.81, "RPBE": -0.08, "range": "0.84 eV, 124% of their mean size (0.11 eV without RPBE)", "signs": "agree"}, "reaction_energy_eV": {"rev-vdW-DF2": -0.16, "r²SCAN+rVV10": -0.18, "optB88-vdW": -0.1, "RPBE": -0.12, "range": "0.08 eV, 57% of their mean size (0.08 eV without RPBE)", "signs": "agree"}, "rates": {"about": "By transition-state theory, at kT/h over the highest in free energy of the top and the two sides, with no tunnelling, diffusion or count of equivalent paths. Where two fragments meet, a constant is per site, and is to be multiplied by both coverages. The adsorbate's atoms vibrate harmonically on a rigid slab, with imaginary modes and those under 50 cm⁻¹ raised to that, which understates the entropy of what is loosely bound.", "°C": [200, 300, 400], "forward": {"rev-vdW-DF2_zero_point_change_to_the_top_eV": -0.09, "rev-vdW-DF2_prefactor_over_the_top_at_300_°C_per_s": "9.8e+12", "log10_rate_constant_per_s": {"rev-vdW-DF2": [11.1, 11.5, 11.8], "r²SCAN+rVV10": [10.6, 11.1, 11.4], "optB88-vdW": [10.9, 11.3, 11.6], "RPBE": [10.7, 11.2, 11.5], "range": [0.5, 0.4, 0.4], "range_without_RPBE": [0.5, 0.4, 0.4]}}, "backward": {"rev-vdW-DF2_zero_point_change_to_the_top_eV": -0.06, "rev-vdW-DF2_prefactor_over_the_top_at_300_°C_per_s": "1.4e+13", "log10_rate_constant_per_s": {"rev-vdW-DF2": [9.2, 10.0, 10.5], "r²SCAN+rVV10": [8.4, 9.3, 9.9], "optB88-vdW": [9.6, 10.3, 10.8], "RPBE": [9.3, 10.0, 10.5], "range": [1.2, 1.0, 0.9], "range_without_RPBE": [1.2, 1.0, 0.9]}}, "from_the_gas": {"about": "Of an ideal gas that is trapped at every collision, and then either leaves or takes this step, on 15 sites a nm².", "collisions_per_site_and_s_at_10_Pa": [12000.0, 11000.0, 10000.0], "log10_chance_per_collision": {"rev-vdW-DF2": [0.0, 0.0, 0.0], "r²SCAN+rVV10": [0.0, 0.0, 0.0], "optB88-vdW": [0.0, 0.0, 0.0], "RPBE": [-2.5, -2.6, -2.7], "range": [2.5, 2.6, 2.7], "range_without_RPBE": [0.0, 0.0, 0.0]}}}, "in_rev-vdW-DF2": {"apart": {"SiH3CH3*": "Si to 1 Si and 2 Ti; H to 1 Ti (×2)", "SiH2CH3*": "Si to 1 Si and 2 Ti; H to 1 Ti (×2)", "H*": "H to 1 Si and 2 Ti"}, "along_the_path": {"before": {"eV_against_the_top_on_the_structures_mesh": -0.26, "parting_Si5–H6_Å": 1.63, "bonded": "Si to 1 Si and 2 Ti; H to 1 Ti (×2)"}, "top": {"eV_against_the_top_on_the_structures_mesh": 0.0, "parting_Si5–H6_Å": 2.15, "bonded": "Si to 1 Si and 2 Ti; H to 1 Ti (×2)"}, "after": {"eV_against_the_top_on_the_structures_mesh": -0.11, "parting_Si5–H6_Å": 2.83, "bonded": "Si to 2 Ti; H to 2 Ti; H to 1 Ti"}}, "at_the_top": {"bonds_to_the_slab_Å": {"Si5–Ti(s)": [2.63, 2.78], "Si5–Si(s)": [2.83], "H6–Ti(s)": [1.84], "H7–Ti(s)": [1.95]}, "own_bonds_Å": {"C1–H2": 1.1, "C1–H3": 1.1, "C1–H4": 1.1, "C1–Si5": 1.9, "Si5–H7": 1.61, "Si5–H8": 1.5}, "bader_charge_e": -0.7, "bader_charges_e": {"C1": -0.69, "H2": 0.01, "H3": 0.02, "H4": -0.0, "Si5": 1.7, "H6": -0.42, "H7": -0.66, "H8": -0.66}, "work_function_eV": {"clean": 4.59, "with_it": 4.51}, "d_band_centre_of_the_bonded_atoms_when_clean_eV": 1.05, "largest_move_of_a_slab_atom_Å": 0.16, "wavenumbers_cm-1": "639i 88 99 140 168 200 246 461 523 647 664 726 768 870 1191 1212 1369 1394 1403 1562 2073 2924 3003 3011", "structure_Å": "C1 0.00 0.00 2.77; H2 1.02 -0.36 2.97; H3 -0.47 0.28 3.72; H4 -0.58 -0.82 2.32; Si5 0.11 1.51 1.63; H6 2.07 1.33 0.76; H7 -1.43 1.98 1.60; H8 0.68 2.60 2.49; Ti(s) 1.09 1.08 -0.78; Ti(s) -1.74 2.33 -0.29; Si(s) 0.37 3.76 -0.07"}}, "run_times": ["a search for a fragment's poses with the learned potential PET-MAD (72 atoms): 251 s on 16 vCPUs (AMD EPYC).", "a search for a step's saddles with the learned potential PET-MAD (72 atoms): 415 s on 16 vCPUs (Intel Xeon).", "rev-vdW-DF2 search for a saddle and its ends in our DFT code, with the learned potential PET-MAD choosing the steps, 2 runs (72 atoms): 312 to 699 s each on 16 vCPUs (AMD EPYC).", "rev-vdW-DF2 relaxation of a slab in our DFT code (64 atoms): 52 s on 16 vCPUs (Intel Xeon).", "rev-vdW-DF2 single point on a slab in our DFT code, with a search for lower electronic states, 3 runs (64 to 72 atoms): 60 to 227 s each on 16 vCPUs (AMD EPYC, Intel Xeon).", "r²SCAN+rVV10 single point on a slab in our DFT code, with a search for lower electronic states, 2 runs (64 to 72 atoms): 293 to 346 s each on 16 vCPUs (Intel Xeon).", "optB88-vdW single point on a slab in our DFT code, with a search for lower electronic states, 2 runs (64 to 72 atoms): 72 to 103 s each on 16 vCPUs (Intel Xeon).", "RPBE single point on a slab in our DFT code, with a search for lower electronic states, 2 runs (64 to 72 atoms): 22 to 32 s each on 16 vCPUs (AMD EPYC, Intel Xeon).", "searches for saddles and their ends with a learned potential, and not DFT (72 atoms): 24 s on one shared H100.", "rev-vdW-DF2 force constants of an adsorbate by finite differences in our DFT code, 2 runs (72 atoms): 238 to 615 s each on 16 vCPUs (AMD EPYC, Intel Xeon)."]}